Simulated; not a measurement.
{"formula": "Mn2P2O7", "space_group": "C2/m", "property": "relaxed structure and ground state", "method": {"name": "r²SCAN+D3", "program": "dft", "in_general": "The crystal is relaxed with density functional theory in a plane-wave PAW code, using r²SCAN+D3, with spin. That is r²SCAN, a meta-GGA functional, with the D3(BJ) correction for dispersion forces. DFT starts from a learned potential's guess (PET-MAD or PET-OMat) where that lies near the starting structure, and from the starting structure too where the guess goes far. A few collinear magnetic orders are tried wherever a moment survives, and the relaxation keeps the starting symmetry unless such an order lowers it. All this is at 0 K, for perfectly ordered crystals, without zero-point energy, spin–orbit coupling or a Hubbard U. D3 adds an attraction between pairs of atoms, whose strength goes by their elements and their numbers of neighbours. It is used with Becke–Johnson damping and without its three-body term. D4 has one, but its pair terms differ too, since they depend on charges and have other fitted numbers. In the binding between layers, chains or molecules, that difference outweighed the triples in about half of 38 crystals that we compared. For some elements the pairs' strength can change abruptly with the number of neighbours, which put steps of up to 75 meV per atom in the energies of their measured crystals as we scaled the cells. Such steps turned up with Cr, Mn, Fe, Co, Ni, Ge, Mo, Tc, Ru, Pd, In, Sn, W, Re, Tl and Pb, though seldom with some of them."}, "notes": ["The dispersion term of r²SCAN+D3 can change abruptly with an atom's number of neighbours. As we scaled measured crystals' cells, this put steps of up to 75 meV per atom in the energies of some with Mn. We didn't check this crystal or its elements' references for such a step. One could make its cell and energy wrong."], "caution": "Some of these results are doubtful; see the notes after them.", "values": {"volume_Å3_per_atom": 11.34, "density_g_per_cm3": 3.78, "formation_energy_eV_per_atom": -2.383, "band_gap_eV": 3.56, "least_direct_gap_eV": 3.56, "magnetic_order": "antiferromagnetic", "net_spin_moment_μB_per_formula_unit": 0.0, "largest_atomic_spin_moment_μB": 4.21}, "structure": {"cell": {"a": 6.614, "b": 8.532, "c": 4.529, "beta": 102.64}, "sites": [["Mn", "4g", 0, 0.3079, 0], ["P", "4i", 0.2175, 0, 0.409], ["O", "2c", 0, 0, 0.5], ["O", "4i", 0.3745, 0, 0.7094], ["O", "8j", 0.2268, 0.1482, 0.2251]], "relaxed_in": "r²SCAN+D3", "starting_structure": "a calculated one from the Materials Project", "before_relaxation": {"space_group": "C2/m", "cell": {"a": 6.617, "b": 8.546, "c": 4.537, "beta": 102.53}, "sites": [["Mn", "4g", 0, 0.3089, 0], ["P", "4i", 0.2167, 0, 0.4089], ["O", "2c", 0, 0, 0.5], ["O", "4i", 0.3733, 0, 0.7079], ["O", "8j", 0.2259, 0.1477, 0.2252]]}}, "notes_on_the_results": {"notes": ["Relaxed Mn₂P₂O₇: space group C2/m, 11 atoms in the primitive cell, 11.34 Å³ per atom, 3.78 g/cm³", "Neighbours: Mn has 6 O (2 at 2.12, 2 at 2.15 and 2 at 2.29 Å). P has 4 O (3 at 1.52 and 1 at 1.58 Å). O1 has 2 P at 1.58 Å (180° apart). O2 has 1 P at 1.52 Å and 2 Mn at 2.15 Å. O3 has 1 P at 1.52 Å and 2 Mn at 2.12 and 2.29 Å. The shortest Mn–Mn distance is 3.28 Å.", "Formation energy: −2.383 eV per atom, from antiferromagnetic δ-Mn (space group Im-3m, not its usual form), black P (space group Cmce; measured enthalpies start from red P or else from white P, which lies higher) and O₂ molecules.", "D3's coefficients for Mn aren't steady in this crystal. As its lengths go from 85% to 102%, their change moves D3's energy by 32 meV per atom, by the program s-dftd3. In our tests of HSE06+D3, crystals in which it moved by over 8 meV per atom typically came out 2% larger in volume than in r²SCAN+rVV10, and others 3% smaller. So this cell and its energy may be false.", "Magnetism: antiferromagnetic, with no net moment. Spins are opposed in all of the Mn–Mn pairs at 3.28 Å and in none at 3.45 Å. The spins form alternating (011) layers, 2.0 Å apart. The moments within atomic spheres, whose radii are about 0.4 of each atom's shortest bond and so grow with it, are Mn ±4.21, O3 ±0.04 μB.", "This is the lowest state found from 12 collinear starts. On the structure relaxed from parallel spins, rougher runs with fewer k-points give the states these energies in meV per Mn, by the share of Mn–Mn pairs that are opposed: this order (all at 3.28 Å, none at 3.45 Å and none at 4.53 Å), −5.1; all at 3.28 Å, all at 3.45 Å and all at 4.53 Å, −3.5; none at 3.28 Å, none at 3.45 Å and all at 4.53 Å, −3.5; none at 3.28 Å, half at 3.45 Å and all at 4.53 Å, −3.0; parallel, 0. With the full k-points, and relaxed only where that promised a gain, this state lies 5.2 meV per Mn below parallel spins. This order promised next to none, so its structure is the one to which the parallel start relaxed. The list leaves out further states, from −2.4 up.", "Band gap (r²SCAN+D3): 3.56 eV, direct. That is in the zone of the magnetic cell, which is twice as large as the crystal's primitive cell and folds its bands."], "on_the_method": {"caveats": ["D3's coefficients for Mn aren't steady in this crystal. As its lengths go from 85% to 102%, their change moves D3's energy by 32 meV per atom, by the program s-dftd3. In our tests of HSE06+D3, crystals in which it moved by over 8 meV per atom typically came out 2% larger in volume than in r²SCAN+rVV10, and others 3% smaller. So this cell and its energy may be false.", "D3's coefficients change steeply with this crystal's size, which may have given it a false cell, energy, modulus or magnetic order."]}}, "run_times": {"this_calculation": ["r²SCAN+D3 single point, 10 runs (spin-polarised): from 6 s (11 atoms, 48 k-points, light settings) to 12 s (11 atoms, 80 k-points) on 4 vCPUs (Intel Xeon), summing to 97 s.", "r²SCAN+D3 single point, 6 runs (spin-polarised): from 4 s (22 atoms, 32 k-points, light settings) to 12 s (22 atoms, 162 k-points) on 16 vCPUs, summing to 40 s.", "r²SCAN+D3 relaxation (11 atoms, 80 k-points, spin-polarised, 7 steps): 8 s on 16 vCPUs (Intel Xeon).", "r²SCAN+D3 single point with band energies, 2 runs (22 atoms, 162 k-points, spin-polarised): 20 s (bands at 101 k-points) and 23 s (bands at 38 k-points) on 16 vCPUs.", "s-dftd3, D3 dispersion energies at several volumes (11 atoms): 1 s on 4 vCPUs (AMD EPYC).", "Together these used 31 vCPU-minutes."]}}